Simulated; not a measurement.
{"title": "an adsorbed RhF₃ taking F from the terrace, and leaving as RhF₄, on Rh(111) with 9 F on the cell's terrace", "sort": "a metal adatom's uptake of a ligand, and its desorption", "process": "chemical etching, by neutral molecules or atoms in a vacuum, with no ions, light or solvent", "equation": "*RhF₃ + *F → RhF₄(g)", "notation": "A star marks an atom or group that is bound to the metal, and (g) one molecule in the gas. The adatom is written with every ligand that touches it, whether or not that also touches the terrace.", "surface": "Rh(111), with one Rh adatom as *RhF₃, and 9 further F on the terrace in each cell (9.1 per nm²). A learned potential relaxed 240 arrangements, and DFT 3 of the lowest that have just those ligands on the adatom, a further F near it and a whole terrace. The lowest that kept those ligands and the terrace in DFT is used, and another form may be lower.", "series": [{"series": "A metal's adatom takes a ligand from the terrace and desorbs (the element that it takes: F; the atoms of that element that it already has: 3; its other ligands, which are O atoms: 0; the atoms of that element on the cell's terrace: 9)", "what_changes": "the metal and its face", "here": "Rh on Rh(111)"}, {"series": "A metal's adatom takes a ligand from the terrace and desorbs (the metal and its face: Rh on Rh(111); the element that it takes: F; its other ligands, which are O atoms: 0; the atoms of that element on the cell's terrace: 9)", "what_changes": "the atoms of that element that it already has", "here": 3}, {"series": "A metal's adatom takes a ligand from the terrace and desorbs (the metal and its face: Rh on Rh(111); the element that it takes: F; the atoms of that element that it already has: 3; its other ligands, which are O atoms: 0)", "what_changes": "the atoms of that element on the cell's terrace", "here": 9}], "method": {"slab": "The slab was cut from the bulk crystal, with 4 atomic layers. The lowest 2 are held at the bulk's places. For this record DFT relaxed all but the 32 held atoms of the slab's 77 (Rh₆₅F₁₂), in a periodic cell of 10.71 by 10.71 Å at 120° (0.99 nm²) that is 22.5 Å high.", "dft": "Plane-wave PAW DFT, with a cutoff of 570 eV (around which the plane waves fade out), a 3×3 mesh of k-points centred on Γ, Gaussian smearing of 0.2 eV and a dipole correction. Each gas is one molecule in a box, at the same cutoff. Structures were converged on r²SCAN+rVV10's own forces, to 0.03 eV/Å unless a doubt says otherwise, by our optimiser, in which a learned potential only chooses the next point. Each energy is then a single point with a search for lower electronic states, magnetic ones included. That search keeps the metal's magnetic order.", "search": "Paths were searched with the potential PET-MAD (PET-MAD-S 1.6, learned from r²SCAN without spin), with D3(BJ) added. From 8 choices of reacting atoms it relaxed 498 poses with the bonds half made, tried to climb from 79 of them to saddles, and drove the bonds from 40 other starts, and found 52 paths, repeats included. The choices were of these sorts: with F pulled along the terrace; with F pulled off the terrace. 5 of the lowest paths were then tried in DFT. The record gives the lowest, preferring those without side reactions. Each saddle has a negative curvature in DFT, and was followed down on both sides. A lower path, or another reaction altogether, may exist. Beside those counts, a second search from 80 new starts, with another learned potential, offered DFT three further paths. The path that is given came from it. Lastly, a learned potential tried 231 hops, turns and uptakes, in search of a lower route, with any minima that the terrace's symmetry or an exchange of like atoms relates taken as one. That gave none that DFT confirmed as clearly lower.", "zero_point_terms": "They are harmonic, from the vibrations of 9 atoms at and around the reacting bonds, with all the others held.", "warnings": "The optimiser's points go through the program's interface for dynamics, which can warn of a trajectory's energy whenever the search jumps to an unrelated structure. A real change of electronic state at a given structure shows against its single point, and is then listed as a doubt."}, "known_errors": ["This sort of step hasn't been checked against measurements. In a related check of 14 measured bonds of H, O, Cl and I atoms to metals, r²SCAN+rVV10 overbound by a mean 12% (28% in the four with a halogen), where RPBE erred by 5%.", "In 25 such steps whose site and path were searched again, from other seeds and harder, the barrier moved by a mean 0.09 eV (16%). It fell by 0.1 to 0.2 eV in four, and rose by 0.1 to 0.5 eV in six. ", "Energies are electronic ones, extrapolated to no smearing, with no zero-point, thermal or entropy terms and no spin–orbit coupling. They hold for this slab and coverage, and the slab's size wasn't varied for this case.", "The adatom stands for one that a step edge, an ion or earlier etching has supplied, and the cost of making it isn't included. Real metals often etch through a thicker reacted layer, or as dimers and trimers, which weren't calculated."], "doubts": ["The leaving molecule has an open shell, for which semilocal DFT without spin–orbit coupling is less sure. That bears only on the energies to the gas.", "Some of these results are doubtful; see the notes after them."], "reacting_bonds": {"mechanism_searched": "The adatom binds one more F, which may also stay bound to the terrace. The path ends at the adsorbed RhF₄, if that has a minimum, and the desorption is then given only as an energy.", "bonds_to_form": ["Rh65–F71"], "bonds_free_to_break_or_stay": ["Rh55–F71"]}, "outcome": "One saddle was found on the path. The step's largest rise is from the path's end to the products apart. At the path's end the new ligand is on 1 terrace atom.", "values": [{"quantity": "barrier", "definition": "The energy of the saddle less that of the surface before the step.", "eV": {"r²SCAN+rVV10": 0.1, "rev-vdW-DF2": 0.14, "RPBE": 0.14}, "agreement": "The slab's 2 methods with dispersion span 0.04 eV.", "zero_point_term_to_add_eV": {"r²SCAN+rVV10": -0.01}}, {"quantity": "reverse barrier", "definition": "The energy of the saddle less that of the path's end.", "eV": {"r²SCAN+rVV10": 0.89, "rev-vdW-DF2": 0.79, "RPBE": 0.63}, "agreement": "The slab's 2 methods with dispersion span 0.10 eV, or 11% of r²SCAN+rVV10's value.", "zero_point_term_to_add_eV": {"r²SCAN+rVV10": -0.05}}, {"quantity": "largest rise", "definition": "Each method's own largest rise from one state to a later one, between the reactants and the products, among the states that it calculated. In r²SCAN+rVV10 it's from the path's end to the products apart.", "eV": {"r²SCAN+rVV10": 2.89, "rev-vdW-DF2": 2.41, "RPBE": 0.52}, "agreement": "The slab's 2 methods with dispersion span 0.48 eV, or 17% of r²SCAN+rVV10's value.", "zero_point_term_to_add_eV": {"r²SCAN+rVV10": -0.03}}, {"quantity": "reaction energy", "definition": "The energy of the products apart less that of the surface before the step. It's negative where the step releases energy. The surface after is the lowest of 3 relaxed forms.", "eV": {"r²SCAN+rVV10": 2.1, "rev-vdW-DF2": 1.76, "RPBE": 0.03}, "agreement": "The slab's 2 methods with dispersion agree on the sign, and span 0.34 eV, or 16% of r²SCAN+rVV10's value.", "zero_point_term_to_add_eV": {"r²SCAN+rVV10": 0.0}}, {"quantity": "reaction energy before anything leaves", "definition": "The energy of the path's end less that of the surface before the step. The path's end may not be the adsorbed product's lowest form.", "eV": {"r²SCAN+rVV10": -0.78, "rev-vdW-DF2": -0.65, "RPBE": -0.49}, "zero_point_term_to_add_eV": {"r²SCAN+rVV10": 0.04}}, {"quantity": "desorption energy of what leaves", "definition": "The energy of the products apart less that of the path's end. It includes the surface's relaxation afterwards, and no barrier to it was searched for. The path's end may not be the adsorbed product's lowest form.", "eV": {"r²SCAN+rVV10": 2.89, "rev-vdW-DF2": 2.41, "RPBE": 0.52}, "agreement": "The slab's 2 methods with dispersion agree on the sign, and span 0.48 eV, or 17% of r²SCAN+rVV10's value. RPBE, without dispersion, has the same sign as r²SCAN+rVV10.", "zero_point_term_to_add_eV": {"r²SCAN+rVV10": -0.03}}, {"quantity": "reaction energy to the lowest adsorbed product found", "definition": "The energy of the lowest adsorbed product of a separate search, to which no path was calculated, less that of the surface before the step. In it the adatom is on 2 terrace atoms, and has F at 1.95 Å (on 1 terrace atom), F at 1.95 Å (on 1 terrace atom), F at 1.99 Å (on 1 terrace atom) and F at 2.00 Å (on 1 terrace atom). r²SCAN+rVV10 chose that product, and in RPBE the path's end is lower.", "eV": {"r²SCAN+rVV10": -0.84, "rev-vdW-DF2": -0.66}}, {"quantity": "desorption energy from the lowest adsorbed product found", "definition": "The energy of the products apart less that of this adsorbed product. No barrier to it was searched for. r²SCAN+rVV10 chose that product, and in RPBE the path's end is lower.", "eV": {"r²SCAN+rVV10": 2.94, "rev-vdW-DF2": 2.42}}], "rate_constants": {"about": "log₁₀ of rates in s⁻¹ over one saddle at one site, by harmonic transition-state theory. Each takes its method's energies, and r²SCAN+rVV10's quantum vibrations of the atoms that the zero-point terms cover, with those under 50 cm⁻¹ raised to that. The spread is that of the methods with dispersion. It isn't the whole error, since tunnelling, other paths, anharmonic motion and the other atoms' entropy are left out. None is given where a barrier is too low for the theory, or from a molecule that the method binds by under 3kT. They haven't been checked against measurements, and aren't rates of growth or etching.", "tables": [{"of": "From the surface before the step over the saddle. The products lie above this saddle, so the whole step can be far slower.", "rates": [{"celsius": 25, "log10_per_second": {"r²SCAN+rVV10": 10.9, "rev-vdW-DF2": 10.3, "RPBE": 10.3}, "spread_in_decades": 0.6}, {"celsius": 250, "log10_per_second": {"r²SCAN+rVV10": 11.6, "rev-vdW-DF2": 11.2, "RPBE": 11.3}, "spread_in_decades": 0.4}, {"celsius": 600, "log10_per_second": {"r²SCAN+rVV10": 12.0, "rev-vdW-DF2": 11.8, "RPBE": 11.8}, "spread_in_decades": 0.2}]}, {"of": "Backwards from the path's end over the saddle.", "rates": [{"celsius": 25, "log10_per_second": {"r²SCAN+rVV10": -0.4, "rev-vdW-DF2": 1.2, "RPBE": 4.0}, "spread_in_decades": 1.6}, {"celsius": 250, "log10_per_second": {"r²SCAN+rVV10": 6.0, "rev-vdW-DF2": 6.9, "RPBE": 8.5}, "spread_in_decades": 0.9}, {"celsius": 600, "log10_per_second": {"r²SCAN+rVV10": 9.4, "rev-vdW-DF2": 9.9, "RPBE": 10.9}, "spread_in_decades": 0.5}]}]}, "notes": ["In the surface after the step the other adsorbed F atoms are in the lowest arrangement that was relaxed for this record, so the energies to the gas include their rearranging.", "In rev-vdW-DF2 the atoms' moments differ much from r²SCAN+rVV10's in the surface before the step, the saddle, the path's end and the surface after the step.", "In RPBE the atoms' moments differ much from r²SCAN+rVV10's in the surface before the step, the saddle, the path's end and the surface after the step."], "states": {"about": "All of these are r²SCAN+rVV10's, unless a key names another method. An atom's number is its place in the cell, and a bonded neighbour is any atom within about 1.3 times the sum of the covalent radii, which at a saddle can be a mere contact. Energies count from the surface before the step, with any arriving gas far away. An imaginary wavenumber is from DFT's curvature along a direction that the optimiser's model gave, so its size is a lower limit. Atoms' moments are Hirshfeld's. Where a molecule has no bound empty level, its LUMO is a state of its box. A d band's centre is taken from 10 eV below the Fermi level to 5 eV above. The dipole is the whole cell's, and is positive where its positive end is on top.", "in_order": [{"state": "the surface before the step", "is": "a minimum", "energy_eV": 0.0, "lengths_Å": {"Rh65–F71": 3.68, "Rh55–F71": 2.11}, "bonded_neighbours_Å": {"Rh55": "F71 2.11, F77 2.26, 9 Rh at 2.62 to 2.79", "Rh65": "F66 1.84, F68 1.99, F67 2.00, Rh53 2.45, Rh56 2.46, Rh57 3.05", "F71": "Rh51 2.10, Rh55 2.11"}, "bader_charges_e": {"Rh55": 0.39, "Rh65": 1.11, "F71": -0.58}, "moments_muB": {"cell": 1.81, "Rh55": -0.53, "Rh65": -0.69, "F71": -0.06}, "work_function_eV": 7.93, "d_band_centres_from_the_fermi_level_eV": {"Rh55": -2.2, "Rh65": -1.81}, "cell's_moment_by_method_muB": {"r²SCAN+rVV10": 1.8, "rev-vdW-DF2": 0.1, "RPBE": 0.5}, "dipole_e_Å": -1.49}, {"state": "the path's start", "is": "a minimum", "energy_eV": 0.0, "lengths_Å": {"Rh65–F71": 3.68, "Rh55–F71": 2.11}}, {"state": "the saddle", "is": "a saddle", "energy_eV": 0.1, "lengths_Å": {"Rh65–F71": 2.89, "Rh55–F71": 2.35}, "angles_deg": {"Rh55–F71–Rh65": 126}, "imaginary_wavenumber_per_cm": 31, "bonded_neighbours_Å": {"Rh55": "F77 2.17, F71 2.35, 9 Rh at 2.62 to 2.75", "Rh65": "F66 1.85, F68 2.00, F67 2.00, Rh53 2.41, Rh56 2.53, Rh57 3.08", "F71": "Rh56 2.16, Rh51 2.21, Rh55 2.35"}, "bader_charges_e": {"Rh55": 0.34, "Rh65": 1.15, "F71": -0.6}, "moments_muB": {"cell": 1.25, "Rh55": -0.58, "Rh65": -0.72, "F71": -0.1}, "work_function_eV": 7.86, "dipole_e_Å": -1.45, "other_bonds_since_the_reactants": "Rh56–F71 formed"}, {"state": "the path's end", "is": "a minimum", "energy_eV": -0.78, "lengths_Å": {"Rh65–F71": 1.96, "Rh55–F71": 2.94}, "bonded_neighbours_Å": {"Rh55": "F77 2.13, 9 Rh at 2.59 to 2.68", "Rh65": "F66 1.95, F71 1.96, F68 1.99, F67 2.00, Rh56 2.57, Rh53 2.58, Rh52 3.13", "F71": "Rh65 1.96, Rh56 2.16"}, "bader_charges_e": {"Rh55": 0.27, "Rh65": 1.2, "F71": -0.58}, "moments_muB": {"cell": 2.84, "Rh55": -0.13, "Rh65": -0.22, "F71": -0.02}, "work_function_eV": 7.26, "dipole_e_Å": -1.12, "other_bonds_since_the_reactants": "Rh53–F66 and Rh56–F71 formed, and Rh50–F76 and Rh51–F71 parted"}, {"state": "the surface after the step", "is": "a minimum", "bonded_neighbours_Å": {"Rh55": "F73 2.08, 9 Rh at 2.61 to 2.70"}, "bader_charges_e": {"Rh55": 0.23}, "moments_muB": {"cell": 4.03, "Rh55": -0.15}, "work_function_eV": 7.17, "cell's_moment_by_method_muB": {"r²SCAN+rVV10": 4.0, "rev-vdW-DF2": 0.0, "RPBE": 0.0}, "dipole_e_Å": -1.08}, {"state": "the leaving gas", "is": "a molecule of RhF₄", "lengths_Å": {"Rh65–F71": 1.83}, "bonded_neighbours_Å": {"Rh65": "F67 1.83, F68 1.83, F66 1.83, F71 1.83", "F71": "Rh65 1.83"}, "bader_charges_e": {"Rh65": 1.91, "F71": -0.48}, "moments_muB": {"molecule": 3.0, "Rh65": 1.96, "F66": 0.26, "F67": 0.26, "F68": 0.26}, "homo_lumo_gap_eV": {"r²SCAN+rVV10": 1.62}}]}, "structures": {"about": "Positions in Å of the reacting groups and the atoms that hold them, with the vacuum along +z. The minima and saddles are r²SCAN+rVV10's. The slab is periodic in its plane, so two bonded atoms may be printed a cell apart.", "the path's start": "Rh51 2.73 1.61 12.54; Rh52 1.36 3.88 12.50; Rh53 2.70 6.19 12.53; Rh55 5.34 1.61 12.54; Rh56 4.03 3.90 12.52; Rh57 5.36 6.18 12.53; Rh65 3.41 5.06 14.59; F66 3.38 5.06 16.43; F67 1.68 4.06 14.52; F68 5.13 6.06 14.55; F71 4.02 1.45 14.18", "the saddle": "Rh51 2.73 1.57 12.52; Rh52 1.35 3.88 12.50; Rh53 2.69 6.20 12.51; Rh55 5.35 1.57 12.50; Rh56 4.04 3.88 12.58; Rh57 5.35 6.19 12.53; Rh65 3.32 5.20 14.61; F66 3.12 5.69 16.38; F67 1.61 4.17 14.52; F68 5.08 6.14 14.55; F71 3.93 2.42 14.17", "the path's end": "Rh51 2.72 1.54 12.49; Rh52 1.36 3.87 12.52; Rh53 2.65 6.21 12.52; Rh55 5.36 1.55 12.48; Rh56 4.02 3.81 12.52; Rh57 5.33 6.17 12.53; Rh65 3.30 4.98 14.69; F66 2.31 6.66 14.59; F67 1.57 4.00 14.57; F68 5.03 5.98 14.57; F71 4.22 3.25 14.59"}, "notes_on_the_results": {"doubts": ["In r²SCAN+rVV10 this slab is slightly lower with weak magnetic moments, which are probably an artefact of the functional.", "The program warned of the electronic state or energy of the path's end (unconfirmed state).", "The program warned of the electronic state or energy of the surface after the step (unconfirmed state)."]}, "run_times": ["search for an adatom's site with the learned potential PET-MAD and D3(BJ), 2 runs (77 atoms): 772 to 1,029 s each on 16 vCPUs (AMD EPYC).", "r²SCAN+rVV10 relaxation, with the learned potential PET-MAD choosing the steps, 13 runs (72 to 77 atoms): 333 to 3,945 s each on 16 vCPUs (AMD EPYC, Intel Xeon, Intel Xeon 6975P-C).", "r²SCAN+rVV10 single point, with a search for lower electronic states, 16 runs (72 to 77 atoms): 473 to 7,015 s each on 16 vCPUs (AMD EPYC, AMD EPYC 9755, Intel Xeon).", "r²SCAN+rVV10 relaxations of a molecule in the DFT code, from several shapes and spins (5 atoms): 1,408 s on 8 vCPUs (AMD EPYC).", "starts for a second search with the learned potential PET-MAD and D3(BJ), 2 runs (77 atoms): 274 to 277 s each on 8 vCPUs (AMD EPYC).", "searches for saddles and their ends with a learned potential, and not DFT, 7 runs (77 atoms): 45 to 117 s each on one shared H100.", "single points on a second search's paths with the learned potential PET-MAD and D3(BJ), 2 runs (77 atoms): 59 to 95 s each on 4 vCPUs (Intel Xeon).", "search for the step's paths with the learned potential PET-MAD and D3(BJ), 2 runs (77 atoms): 1,738 to 4,209 s each on 16 vCPUs (AMD EPYC, Intel Xeon).", "r²SCAN+rVV10 search for saddles and their ends in the DFT code, with the learned potential PET-MAD choosing the steps (77 atoms): 7,512 s on 16 vCPUs (AMD EPYC).", "relaxations with the learned potential PET-MAD and D3(BJ) (72 atoms): 717 s on 8 vCPUs (AMD EPYC).", "r²SCAN+rVV10 relaxation of a molecule in the DFT code, with the learned potential PET-MAD choosing the steps, 2 runs (5 atoms): 80 to 81 s each on 8 vCPUs (AMD EPYC).", "r²SCAN+rVV10 single point of a molecule in the DFT code, with a search for lower electronic states, 2 runs (5 atoms): 39 to 48 s each on 8 vCPUs (AMD EPYC, Intel Xeon).", "rev-vdW-DF2 single point of a molecule in the DFT code, with a search for lower electronic states (5 atoms): 46 s on 8 vCPUs (AMD EPYC 9755).", "RPBE single point of a molecule in the DFT code, with a search for lower electronic states (5 atoms): 25 s on 8 vCPUs (AMD EPYC 9755).", "rev-vdW-DF2 single point, with a search for lower electronic states, 2 runs (77 atoms): 229 to 1,075 s each on 16 vCPUs (AMD EPYC, AMD EPYC 9755).", "RPBE single point, with a search for lower electronic states, 2 runs (77 atoms): 350 to 821 s each on 16 vCPUs (AMD EPYC, Intel Xeon).", "rev-vdW-DF2 single points on 3 structures in the DFT code, with a search for lower electronic states (77 atoms): 884 s on 16 vCPUs (AMD EPYC).", "RPBE single points on 3 structures in the DFT code, with a search for lower electronic states (77 atoms): 908 s on 16 vCPUs (AMD EPYC).", "r²SCAN+rVV10 force constants by finite differences in the DFT code, 4 runs (72 to 77 atoms): 1,798 to 14,528 s each on 16 vCPUs (AMD EPYC, Intel Xeon).", "r²SCAN+rVV10 force constants by finite differences in the DFT code (5 atoms): 511 s on 8 vCPUs (AMD EPYC 9755).", "relaxations with a learned potential, and not DFT (77 atoms): 1 s on one shared H100.", "r²SCAN+rVV10 rough relaxation of a proposed saddle across its mode in the DFT code, with the learned potential PET-MAD choosing the steps, 2 runs (77 atoms): 1,421 to 1,478 s each on 16 vCPUs (AMD EPYC 9755)."]}